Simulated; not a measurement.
{"formula": "MgH2", "space_group": "P4_2/mnm", "property": "relaxed structure and ground state", "method": {"name": "B3LYP", "program": "dft", "in_general": "The crystal is relaxed with density functional theory in a plane-wave PAW code, using B3LYP, a hybrid functional that was fitted to molecules, with a fifth of exact exchange, with spin. DFT starts from a learned potential's guess (PET-MAD or PET-OMat) where that lies near the starting structure, and from the starting structure too where the guess goes far. A few collinear magnetic orders are tried wherever a moment survives, and the relaxation keeps the starting symmetry unless such an order lowers it. All this is at 0 K, for perfectly ordered crystals, without zero-point energy, spin–orbit coupling, a Hubbard U or long-range dispersion forces. Here r²SCAN relaxes each crystal first and searches its magnetic orders. B3LYP then relaxes it again on a coarser k-mesh, and its energy is corrected to the usual mesh by the change that r²SCAN shows between the two. In HSE06, where we tested it, that leaves an error of about 2 meV per atom in an insulator, and up to 20 in a metal. Where both functionals give a crystal no moments and a gap of over 0.15 eV, and r²SCAN shows that the coarser mesh displaces its structure, that is corrected in the same way."}, "values": {"volume_Å3_per_atom": 10.15, "density_g_per_cm3": 1.44, "formation_energy_eV_per_atom": -0.329, "band_gap_eV": 5.6, "least_direct_gap_eV": 6.41, "magnetic_order": "none"}, "structure": {"cell": {"a": 4.514, "c": 2.988}, "sites": [["Mg", "2a", 0, 0, 0], ["H", "4f", 0.3045, 0.3045, 0]], "relaxed_in": "B3LYP", "starting_structure": "a measured one from the Crystallography Open Database", "before_relaxation": {"space_group": "P4_2/mnm", "cell": {"a": 4.517, "c": 3.021}, "sites": [["Mg", "2a", 0, 0, 0], ["H", "4f", 0.306, 0.306, 0]]}}, "measured": ["Measured at an unlisted temperature: a = 4.517 Å and c = 3.021 Å (Ellinger et al., Journal of the American Chemical Society 77, 2647, 1955; COD 4124639). The relaxed volume is 1.2% smaller. In the measured cell, the relaxed fractional coordinates put every atom within 0.01 Å of its measured place."], "notes_on_the_results": {"notes": ["Relaxed MgH₂: space group P4_2/mnm, 6 atoms in the primitive cell, 10.15 Å³ per atom, 1.44 g/cm³", "Neighbours: Mg has 6 H (2 at 1.94 and 4 at 1.95 Å) [MgH₆ octahedron, angles 80 to 100°]. H has 3 Mg (1 at 1.94 and 2 at 1.95 Å). The shortest Mg–Mg distance is 2.99 Å.", "Formation energy: −0.329 eV per atom, from hcp Mg (space group P6_3/mmc) and H₂ molecules.", "Magnetism: no moments.", "r²SCAN had relaxed the crystal to 10.04 Å³ per atom.", "Band gap (B3LYP): 5.60 eV, indirect, from a point near k = (0.14, 0.14, 0.07) to a point near k = (0.39, 0.39, 0.5). The least direct gap is 6.41 eV, at a point near k = (0.35, 0.35, 0.5). On this structure r²SCAN's gap is 4.42 eV, and its least direct gap is 5.24 eV. Here k is in the reciprocal axes of the conventional cell."]}, "run_times": {"this_calculation": ["r²SCAN single point, 4 runs (6 atoms): from 1 s (54 k-points) to 12 s (576 k-points) on 4 vCPUs (Intel Xeon), summing to 20 s.", "r²SCAN relaxation (6 atoms, 144 k-points, 5 steps): 6 s on 4 vCPUs (Intel Xeon Platinum 8488C).", "B3LYP relaxation (6 atoms, 54 k-points, 4 steps): 66 s on 16 vCPUs (Intel Xeon).", "r²SCAN single point with band energies, 2 runs (6 atoms, 144 k-points): 1 s (bands at 23 k-points) and 2 s (bands at 120 k-points) on 4 vCPUs (Intel Xeon).", "B3LYP single point with band energies (6 atoms, 108 k-points, bands at 6 k-points): 40 s on 16 vCPUs (Intel Xeon).", "Together these used 30 vCPU-minutes."]}}